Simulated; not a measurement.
{"formula": "Sc5Sb4Te", "space_group": "Immm", "property": "electric field gradients and quadrupole couplings", "method": {"name": "r²SCAN+rVV10", "program": "dft", "known_error": "In our tests on 74 crystals, 83 quadrupole couplings of various elements lay typically 10% from the measured ones, and within 25% four times in five, though small ones can be far off."}, "notes": ["The gradients are for atoms at rest. Vzz is the tensor's principal value of largest size. A coupling is the size of eQVzz/h, for the isotope's tabulated quadrupole moment Q (Stone, IAEA, INDC(NDS)-0833, 2021). A site's number counts its element's sites in the structure's order.", "Spin–orbit coupling is left out, which can move the gradients at and beside Sb and Te. In our tests it moved some heavy elements' by next to nothing, and Bi's in Bi₂Se₃ by over half."], "caution": "Some of these results are doubtful; see the notes after them.", "structure": {"cell": {"a": 4.145, "b": 5.854, "c": 20.718}, "sites": [["Sc", "2a", 0, 0, 0], ["Sc", "4i", 0, 0, 0.1993], ["Sc", "4i", 0, 0, 0.3956], ["Sb", "4j", 0.5, 0, 0.0993], ["Sb", "4j", 0.5, 0, 0.2991], ["Te", "2d", 0.5, 0, 0.5]], "relaxed_in": "r²SCAN+rVV10", "starting_structure": "a calculated one from the Alexandria database"}, "values": {"sites": {"Sc1": {"Vzz_1e21_V_per_m2": 2.08, "asymmetry": 0.05, "isotope": "45Sc", "quadrupole_coupling_size_MHz": 11.1, "highest_NQR_line_MHz": 2.37}, "Sc2": {"Vzz_1e21_V_per_m2": 0.07, "asymmetry": 0.51, "isotope": "45Sc", "quadrupole_coupling_size_MHz": 0.378, "highest_NQR_line_MHz": 0.079}, "Sc3": {"Vzz_1e21_V_per_m2": -0.99, "asymmetry": 0.22, "isotope": "45Sc", "quadrupole_coupling_size_MHz": 5.25, "highest_NQR_line_MHz": 1.12}, "Sb1": {"Vzz_1e21_V_per_m2": -0.42, "asymmetry": 0.01, "Vzz_axis": "along a", "isotope": "121Sb", "quadrupole_coupling_size_MHz": 5.51, "highest_NQR_line_MHz": 1.65}, "Sb2": {"Vzz_1e21_V_per_m2": 1.18, "asymmetry": 0.28, "Vzz_axis": "along b (towards a neighbouring Sc)", "isotope": "121Sb", "quadrupole_coupling_size_MHz": 15.5, "highest_NQR_line_MHz": 4.58}, "Te": {"Vzz_1e21_V_per_m2": -2.42, "asymmetry": 0.25}}}, "ground_state": {"method": "r²SCAN+rVV10", "program": "dft", "energy_above_hull_meV_per_atom": 5, "magnetic_order": "none"}, "notes_on_the_results": {"notes": ["At Sb1, a coarser mesh of k-points changes the gradient by 19%.", "By Löwdin's projections, Sb1's p orbital along the axis of Vzz holds 1.37 electrons, and the two across it 1.37 each on average; Sb2's p orbital along the axis of Vzz holds 1.36 electrons, and the two across it 1.37 each on average. These counts move charge from anions to cations, so they compare only between sites with like neighbours, and to about 0.03 electron. In our tests an imbalance of under 0.2 electron followed the gradient poorly.", "At Sc1, Sc2, Sc3 and Te, a coarser mesh of k-points may change the gradient by up to a quarter, or by 0.04 × 10²¹ V/m² where it is small."]}, "run_times": {"this_property": ["r²SCAN+rVV10 single point with electric field gradients, 2 runs (10 atoms): 18 s (675 k-points) and 25 s (1,620 k-points) on 16 vCPUs (AMD EPYC).", "r²SCAN+rVV10 single point (10 atoms, 392 k-points): 13 s on 16 vCPUs (AMD EPYC).", "Together these used 15 vCPU-minutes."]}}